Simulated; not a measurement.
{"formula": "Co3NiSi8", "space_group": "Pm-3m", "property": "vacancy", "of": {"defect": "Si vacancy", "charge": 0}, "method": {"name": "r²SCAN supercell, relaxed in a fixed cell", "program": "dft", "known_error": "In 25 pure metals the vacancy's energy was 0.3 eV from the measured one on average and up to 1.1 eV off; no alloy or metallic compound was checked, and of magnetic compounds only two oxides, whose O vacancies were 0.3 and 0.9 eV too high."}, "notes": ["It is in a supercell of 96 atoms that repeats every 10.6 Å.", "In the compound the chemical potential of Si is at most its element's, and wherever it is lower, the vacancy costs less by as much."], "structure": {"cell": {"a": 5.324}, "sites": [["Co", "3c", 0, 0.5, 0.5], ["Ni", "1a", 0, 0, 0], ["Si", "8g", 0.2521, 0.2521, 0.2521]], "relaxed_in": "r²SCAN", "starting_structure": "an ordered model of a disordered alloy, made by putting other elements into a structure from the Materials Project or the Crystallography Open Database and relaxing it with the learned potential PET-OMat"}, "values": {"formation_energy_with_its_atom_put_in_its_element_eV": 2.39, "the_same_with_no_atom_moved_eV": 2.58, "element_as": "Si (space group Fd-3m)", "change_of_net_moment_muB": 0.0}, "ground_state": {"method": "r²SCAN", "program": "dft", "energy_above_hull_meV_per_atom": 0, "magnetic_order": "none"}, "notes_on_the_results": {"notes": ["Relaxing moves the nearest atoms: 3 Co by 0.10 Å inwards on average; 1 Ni by 0.13 Å inwards; 6 Si by 0.03 Å outwards on average.", "The final run's finer k-points raised the vacancy's energy by 0.19 eV, which is included. A learned potential (PET-OMat) gave DFT its first guess, and found no other low minimum by pushing the atoms around this vacancy."]}, "run_times": {"this_property": ["The learned potential PET-OMat, relaxations of a supercell with a vacancy (95 atoms, 1 defect position): 39 s on 16 vCPUs (AMD EPYC).", "r²SCAN relaxation in a fixed cell, 2 runs (3×3×3 k-mesh): 76 s (96 atoms, 4 steps) and 85 s (95 atoms, 5 steps) on 16 vCPUs (AMD EPYC).", "r²SCAN single point, 4 runs (95 atoms): from 49 s (3×3×3 k-mesh) to 2.9 min (128 k-points) on 16 vCPUs (AMD EPYC), summing to 7.7 min.", "r²SCAN single point, 2 runs (12 atoms): 7 s (6×6×6 k-mesh) and 12 s (1,024 k-points) on 4 vCPUs (AMD EPYC).", "Together these used 3.0 vCPU-hours.", "Its runs, timed or not, include those on the perfect crystal, but not any shared ones behind its element's energy."]}}